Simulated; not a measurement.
{"formula": "La4ScTe5", "space_group": "I4/mmm", "property": "orbital make-up of the electronic states", "method": {"name": "r²SCAN+rVV10, with Löwdin's projections of the states", "program": "our DFT code", "known_error": "In our tests on 61 crystals, our DFT code and VASP agreed within 0.05 eV on a centre and 1 point on a share nine times in ten, but another choice of orbitals often changes a share by 10 to 60% of itself, and typically moves a centre by 0.1 eV, or by 0.3 for an early metal's d and 0.7 for a metal's p."}, "notes": ["Our DFT code projects the states on free atoms' orbitals, made orthogonal by Löwdin's method, and our own script averages over energy, so counts and shares are approximate.", "A shell's centre is the mean energy of the middle 80% of its filled states, over all its element's atoms, and its marks are the means around their 10% and 90% points. Its count includes its share of the bonds, so a formally empty shell has one too.", "Energies are from the Fermi level, and states are counted down to −12 eV, or −17 for La 5d, Sc 3d, Te 5s and Te 5p. A shell may have gaps between its marks, so its centre is a mean and needn't be a level. Weight in a distant band can pull a mark far out, and the centre too.", "Densities of states are of both spins, and are converged to about 5%, except beside narrow peaks and in dips. Those at the Fermi level are averaged over about 0.1 eV, so beside a steep edge they take in its tail.", "The rest of the states lies in shells that aren't named, such as most elements' outer s, or in no orbital, as between the atoms. Most metals' empty p shells aren't projected on, so their neighbours' counts and shares take in part of that weight.", "The d shells of La and Sc are wide enough to take in part of the neighbours' states, so their weight in the filled states and at the Fermi level can be too high.", "The f shell of La is empty in the free atom, so its count is mixed in from other states, and its weight in the filled states and at the Fermi level depends much on the projection.", "These states are calculated without spin–orbit coupling, which would split Te 5p."], "caution": "The crystal's structure or ground state is in some doubt; see the notes after the results.", "structure": {"cell": {"a": 4.5, "c": 31.765}, "sites": [["La", "4e", 0, 0, 0.1937], ["La", "4e", 0, 0, 0.3989], ["Sc", "2a", 0, 0, 0], ["Te", "2b", 0, 0, 0.5], ["Te", "4e", 0, 0, 0.0916], ["Te", "4e", 0, 0, 0.2967]], "relaxed_in": "r²SCAN+rVV10", "starting_structure": "a calculated one from the Alexandria database"}, "values": {"filled_shells": {"La 5d": {"electrons_per_atom": 2.3, "centre_eV": null, "lower_mark_eV": null, "upper_mark_eV": -0.3}, "La 4f": {"electrons_per_atom": 0.2, "centre_eV": -2.0, "lower_mark_eV": -4.2, "upper_mark_eV": -0.1}, "Sc 3d": {"electrons_per_atom": 1.8, "centre_eV": -2.44, "lower_mark_eV": -6.3, "upper_mark_eV": -0.1}, "Te 5s": {"electrons_per_atom": 1.6, "centre_eV": -12.28, "lower_mark_eV": -12.6, "upper_mark_eV": -12.0}, "Te 5p": {"electrons_per_atom": 4.4, "centre_eV": -4.03, "lower_mark_eV": -5.1, "upper_mark_eV": -3.2}}, "states_at_the_fermi_level_per_eV_per_atom": 0.71, "mean_states_per_eV_per_atom_in_ranges_from_the_fermi_level": {"−1.5 to 0 eV": 0.33, "−0.3 to 0 eV": 0.58, "0 to 0.3 eV": 0.86, "0 to 1.5 eV": 1.95}, "shares_at_the_fermi_level_percent": {"La 5d": 52, "Sc 3d": 23, "La 4f": 12, "Te 5p": 5, "the rest": 7}, "states_at_the_fermi_level_per_eV_per_atom_of_its_element": {"La 5d": 0.93, "La 4f": 0.21, "Sc 3d": 1.66, "Te 5s": 0.006, "Te 5p": 0.071}}, "ground_state": {"method": "r²SCAN+rVV10", "program": "our DFT code", "energy_above_hull_meV_per_atom": 59, "magnetic_order": "none"}, "notes_on_the_results": {"notes": ["Part of La 5d lies far down, among the s bands, which pull its lower mark down to −8.5 eV, and can pull its centre too, which comes out at −3.02 eV, so neither is given as a value.", "Within 1.5 eV of the Fermi level the density of states, per eV and atom and averaged over about 0.1 eV, is highest (7.92) at the upper end of that range. Within 1.5 eV of the Fermi level it is lowest (0.042) at the lower end of that range.", "The remaining notes are on the crystal's structure and ground state.", "Another structure of this formula, one from Alexandria in space group R-3m, lies 30 meV per atom below the crystal."]}, "run_times": {"this_property": ["Our DFT code, r²SCAN+rVV10 single point with density of states (10 atoms, 8×8×8 k-mesh, 15×15×15 k-mesh for the density of states): 69 s on 16 vCPUs (Intel Xeon)."]}}